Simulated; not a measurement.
{"property": "segregation of a dopant, solute or vacancy to a planar fault", "host": "Os", "host_structure": "hcp", "fault": "I2 stacking fault on (0 0 0 1)", "guest": "Ti on a site of Os", "series": ["Guests on sites of Os at the I2 stacking fault on (0 0 0 1) in hcp Os"], "definition": "A segregation energy is that of the cell with the guest at a site, less that with it at the reference, 11.9 Å from the fault's middle. A negative one means that the fault binds the guest.", "method": "r²SCAN, with plane waves and PAW, in a fixed periodic cell of 144 sites, in which the faults lie 26 Å apart and the guest 9.5 Å from its images. The learned potential PET-MAD, which knows no charge, relaxed 15 starts, with the guest or its neighbours pushed off each site. r²SCAN relaxed every atom, from each ideal site, keeping each start's symmetry. The plane waves faded out smoothly about a cutoff of 540 eV, with Gaussian smearing of 0.2 eV, and energies are taken to zero width. It was relaxed on 4×4×1 k-points, and its energy is on 7×7×2. The DFT code's search for lower electronic states ran on each final structure, on the coarser mesh, and included magnetic ones. PBEsol and RPBE repeated the main sites as single points on r²SCAN's structures, at 330 and 330 eV. The structures were scaled by 0.997 for PBEsol and 1.010 for RPBE, which brings the pure host to that functional's own volume. There is no spin–orbit coupling, and no vibration or temperature. Neighbours are listed out to 3.26 Å, or to 1.22 times the nearest one's distance if that is more.", "known_errors": "No segregation energy has been checked directly. The changes that they imply in an intrinsic fault's energy missed their check against four measured alloys of Cu and Ag, with 5 to 10% of solute: all fell, as measured, but the median error was 75% (8 mJ/m²), and the three of Cu fell too far. Wider or longer cells, or denser k-meshes, moved the energies of ten substitutional solutes in nonmagnetic elemental metals by 0.005 eV (5%) on average, and at most by 0.02. Larger cells weren't tried in compounds. A search with three times the starts and no symmetry changed one of 13 cases drawn at random, none of them an interstitial, by over 0.01 eV. That was Ni in TiN, by 0.06, which can leave its site in several directions. A metal's expansion is an estimate, corrected by the finer mesh's stress and a guessed stiffness, and can differ by 0.05 Å from its relaxed structure's.", "segregation_energy_on_the_site_nearest_the_fault's_middle_eV": {"r2SCAN": -0.313, "PBEsol": -0.27, "RPBE": -0.288}, "agreement": "The methods agree on the sign. They span 0.043, or 15% of their mean size.", "sites": [{"height_ang": -1.13, "segregation_energy_eV": {"r2SCAN": -0.313, "PBEsol": -0.27, "RPBE": -0.288}, "r2SCAN": {"without_the_guest": {"stacking": "cubic", "neighbours_ang": "3 Os at 2.678, 6 Os at 2.738, 3 Os at 2.753", "bader_charge_e": -0.02}, "neighbours_ang": "1 Os at 2.712, 2 Os at 2.718, 2 Os at 2.755, 1 Os at 2.760, 4 Os at 2.776, 2 Os at 2.780", "move_off_the_site_ang": 0.04, "bader_charge_e": 1.53, "segregation_on_the_coarser_mesh_eV": -0.313}}, {"height_ang": -3.29, "segregation_energy_eV": {"r2SCAN": -0.037, "PBEsol": -0.027, "RPBE": -0.037}, "r2SCAN": {"without_the_guest": {"stacking": "hexagonal", "neighbours_ang": "3 Os at 2.661, 3 Os at 2.678, 6 Os at 2.738", "bader_charge_e": 0.02}, "neighbours_ang": "6 Os at 2.706, 6 Os at 2.743", "move_off_the_site_ang": 0.03, "bader_charge_e": 1.52, "segregation_on_the_coarser_mesh_eV": -0.06}}, {"height_ang": -5.43, "segregation_energy_eV": {"r2SCAN": 0.011}, "r2SCAN": {"without_the_guest": {"stacking": "hexagonal", "neighbours_ang": "3 Os at 2.661, 3 Os at 2.684, 6 Os at 2.738", "bader_charge_e": 0.0}, "neighbours_ang": "3 Os at 2.671, 2 Os at 2.707, 1 Os at 2.712, 6 Os at 2.748", "move_off_the_site_ang": 0.01, "bader_charge_e": 1.51, "segregation_on_the_coarser_mesh_eV": -0.008}}, {"height_ang": -9.76, "segregation_energy_eV": {"r2SCAN": 0.004}, "r2SCAN": {"without_the_guest": {"stacking": "hexagonal", "neighbours_ang": "6 Os at 2.675, 6 Os at 2.738", "bader_charge_e": 0.0}, "neighbours_ang": "5 Os at 2.695, 1 Os at 2.698, 6 Os at 2.747", "move_off_the_site_ang": 0.0, "bader_charge_e": 1.52, "segregation_on_the_coarser_mesh_eV": 0.004}}, {"height_ang": -11.91, "role": "the reference", "stands_at_eV": 0.0, "r2SCAN": {"without_the_guest": {"stacking": "hexagonal", "neighbours_ang": "3 Os at 2.673, 3 Os at 2.678, 6 Os at 2.738", "bader_charge_e": 0.0}, "neighbours_ang": "3 Os at 2.688, 3 Os at 2.701, 6 Os at 2.748", "move_off_the_site_ang": 0.01, "bader_charge_e": 1.51}}], "change_in_the_fault's_energy_for_each_percent_of_those_sites_mJ_per_m2": {"about": "It's an estimate for dilute guests spread at random, with no segregation. One part sums the energies on the 6 atomic planes of Os nearest the fault, and is uncertain by about 0.7, from the reference alone. The other is from the fault's own stress, as each per cent changes the lattice by +0.029%, taken as alike along all axes.", "r2SCAN": -15.2, "its_parts": {"from_the_sites": -16.7, "from_the_lattice": 1.5}}, "relaxation_volume_at_the_reference_from_the_cell's_pressure_r2SCAN_ang3": 1.2, "clean_fault_r2SCAN": {"energy_mJ_per_m2": 810, "expansion_along_the_normal_ang": 0.08, "volume_for_each_site_ang3": 14.06}, "perfect_crystal_r2SCAN": {"space_group": "P6_3/mmc (194)", "unstrained_cell_to_which_the_indices_refer": {"a_ang": 2.738, "b_ang": 2.738, "c_ang": 4.318, "alpha": 90.0, "beta": 90.0, "gamma": 120.0}, "bulk_modulus_at_fixed_shape_and_sites_GPa": 427}, "structures_r2SCAN": {"about": "The atoms are those nearest the guest, in Å from it, with z along the fault's normal.", "cell_ang": [[8.214, -4.743, 0.0], [0.0, 9.485, 0.0], [-1.369, -0.79, 25.987]], "at_a_height_of_-1.13_ang": ["Ti 0.000 0.000 0.000", "Os -1.360 -0.785 -2.211", "Os 0.007 1.585 -2.208", "Os 1.376 -0.786 -2.208", "Os 0.012 -1.611 2.234", "Os -1.389 0.816 2.234", "Os 1.407 0.812 2.231", "Os -1.396 -2.397 -0.038", "Os -2.774 -0.011 -0.038", "Os 1.405 -2.397 -0.037", "Os -1.373 2.415 -0.037", "Os 1.379 2.413 -0.036", "Os 2.779 -0.012 -0.036", "Os -2.713 -1.566 2.206", "Os 0.007 -3.143 -2.192", "Os -2.718 1.578 -2.192", "Os 2.733 1.578 -2.193", "Os 2.731 -1.568 2.203", "Os 0.008 3.149 2.203", "Os 0.007 0.004 -4.335", "Os -1.362 -0.787 4.377", "Os 0.006 1.583 4.378", "Os 1.374 -0.786 4.378", "Os -1.335 -3.931 2.218", "Os -4.072 0.810 2.218", "Os 1.357 -3.933 2.216", "Os -2.728 3.142 2.216", "Os -1.362 3.957 -2.208", "Os 2.746 -3.158 -2.208", "Os -4.097 -2.366 -0.044"], "at_the_reference": ["Ti 0.000 0.000 0.000", "Os 0.002 -1.586 2.169", "Os -1.373 0.795 2.169", "Os 1.376 0.794 2.171", "Os 0.003 -1.584 -2.186", "Os -1.370 0.795 -2.186", "Os 1.376 0.794 -2.188", "Os -1.378 -2.374 -0.006", "Os -2.745 -0.007 -0.006", "Os 1.368 2.384 -0.006", "Os 2.749 -0.007 -0.006", "Os 1.384 -2.375 -0.006", "Os -1.365 2.386 -0.006", "Os -2.730 -1.576 2.144", "Os 2.733 -1.577 2.144", "Os 0.001 3.156 2.144", "Os -2.728 -1.575 -2.162", "Os 2.733 -1.576 -2.162", "Os 0.002 3.155 -2.162", "Os 0.001 0.001 4.294", "Os 0.003 0.002 -4.309", "Os -1.364 -3.951 2.154", "Os -4.104 0.794 2.154", "Os 1.368 -3.951 2.153", "Os -2.738 3.160 2.153", "Os 1.369 -3.951 -2.170", "Os -2.737 3.161 -2.170", "Os 2.742 3.160 -2.170", "Os 4.108 0.795 -2.170", "Os 0.003 -4.740 -0.006"]}, "run_times": ["r²SCAN relaxation of the perfect crystal, in the DFT code (2 atoms): 24 s on 8 vCPUs (AMD EPYC).", "r²SCAN relaxation of a fault, with single points of it and of the perfect crystal, in the DFT code (12 atoms): 602 s on 16 vCPUs (AMD EPYC 9755).", "a search of a guest's sites and forms on the learned potential PET-MAD (144 atoms): 58 s on 16 vCPUs (AMD EPYC).", "r²SCAN runs of the wide cell without a guest, in the DFT code, 2 runs (144 atoms): 266 to 1,464 s each on 16 vCPUs (AMD EPYC 9755, Intel Xeon 6975P-C).", "r²SCAN relaxation and single point of a guest at one site, in the DFT code, 2 runs (144 atoms): 70 s each on one H100.", "r²SCAN relaxation and single point of a guest at one site, in the DFT code, 3 runs (144 atoms): 1,988 to 2,949 s each on 32 vCPUs (AMD EPYC, AMD EPYC 9755, Intel Xeon).", "PBEsol search for the perfect crystal's volume, in the DFT code (2 atoms): 12 s on 8 vCPUs (AMD EPYC).", "PBEsol single points on r²SCAN's structures, in the DFT code, 3 runs (144 atoms): 1,495 to 2,461 s each on 16 vCPUs (AMD EPYC 9755, Intel Xeon).", "RPBE search for the perfect crystal's volume, in the DFT code (2 atoms): 15 s on 8 vCPUs (AMD EPYC).", "RPBE single points on r²SCAN's structures, in the DFT code, 3 runs (144 atoms): 944 to 1,622 s each on 16 vCPUs (AMD EPYC 9755, Intel Xeon)."]}